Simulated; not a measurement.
{"series": "Ru(acac)2(CO)2* + O* → Ru(acac)2(CO)* + CO2* (acac is acetylacetonate, C5H7O2) on Ru(0001)", "what_changes": "the layer that covers the face", "about": "These values are gathered from the members' own records, and the series may have further members that aren't given here. A pair of members is compared in the methods that have both. The methods disagree on it if two put it in opposite orders, each by more than any stated margin, and it's otherwise too close to tell if one is within that margin. Signs are counted likewise. A percentage is null where the mean size is within the margin. Agreement between methods doesn't show that they're right.", "quantities": [{"quantity": "the top above the reactants, in eV", "methods_and_checks": ["Plane-wave PAW DFT. rev-vdW-DF2 made the structures and vibrations, from starts that learned potentials proposed, and r²SCAN+rVV10, optB88-vdW and RPBE are single points on those structures. optB88-vdW is close kin to rev-vdW-DF2, so their agreement shows little. RPBE has no dispersion, so it binds large fragments too weakly, to the slab and to each other. A star marks what is adsorbed. Energies are electronic, with no zero-point energy unless they say so. PET-MAD ran with D3 dispersion. A covered cell keeps its whole layer, and no barrier to getting through that is counted. Against 15 barriers of small molecules on Ru, Rh, Ir and NiAl, derived from measurements (three are those of functionals that match molecular beams, one of them RPBE), the mean absolute error was 0.41 eV (46% of the mean size) in rev-vdW-DF2, 0.50 (55%) in r²SCAN+rVV10, 0.35 (39%) in optB88-vdW and 0.16 (18%) in RPBE. On average rev-vdW-DF2 put the 7 from the gas 0.56 eV (77%) too low, the 5 splittings on the surface 0.29 eV (31%) too low and the 3 recombinations 0.28 eV (22%) too high. In rev-vdW-DF2, 29 differences between them of over 0.2 eV (0.87 on average) were 58% off, and 86% had the right sign. So rev-vdW-DF2 missed our pass mark (0.2 eV and 25%, with differences under 50% off and 85% right in sign). RPBE met it. Trends between faces are barely tested. No measured case had a halogen, a precursor or a large ligand, or was on Mo or a silicide. That check is of clean faces. Among spectators only two values were checked, water's binding among O on Ru and CO's barrier to burning among O on Rh (with 0.44 of a layer, against the measured 0.5), and the mean absolute error was 0.18 eV (20% of the mean size) in rev-vdW-DF2, 0.33 (37%) in r²SCAN+rVV10, 0.18 (21%) in optB88-vdW and 0.27 (30%) in RPBE. These are too few for a pass."], "members": [{"member": "none", "note": "On the lowest proposed path DFT couldn't converge this step's saddle, so the barrier is only an estimate, which may be too high or too low.", "rev-vdW-DF2": 1.18, "r²SCAN+rVV10": 1.39, "optB88-vdW": 1.1, "RPBE": 1.31}, {"member": "O*, 12 in the cell, or 7.5 a nm²", "note": "On the lowest proposed path DFT couldn't converge this step's saddle, so the barrier is only an estimate, which may be too high or too low.", "rev-vdW-DF2": 1.78, "r²SCAN+rVV10": 1.93, "optB88-vdW": 1.77, "RPBE": 2.09}], "agreement": {"margin": 0.05, "all methods but RPBE": {"on_each_member's_sign": {"agree": 2, "disagree": 0}, "on_each_pair's_order": {"agree": 1, "disagree": 0}}, "all methods": {"on_each_member's_sign": {"agree": 2, "disagree": 0}, "on_each_pair's_order": {"agree": 1, "disagree": 0}}, "r²SCAN+rVV10 against rev-vdW-DF2": {"on_each_member's_sign": {"agree": 2, "disagree": 0}, "on_each_pair's_order": {"agree": 1, "disagree": 0}, "mean_difference": 0.18, "mean_absolute_difference_as_percent_of_the_mean_size": 12.2, "mean_absolute_difference_in_changes_between_members_as_percent_of_their_mean_size": 10.0}, "optB88-vdW against rev-vdW-DF2": {"on_each_member's_sign": {"agree": 2, "disagree": 0}, "on_each_pair's_order": {"agree": 1, "disagree": 0}, "mean_difference": -0.045, "mean_absolute_difference_as_percent_of_the_mean_size": 3.0, "mean_absolute_difference_in_changes_between_members_as_percent_of_their_mean_size": 11.7}, "RPBE against rev-vdW-DF2": {"on_each_member's_sign": {"agree": 2, "disagree": 0}, "on_each_pair's_order": {"agree": 1, "disagree": 0}, "mean_difference": 0.22, "mean_absolute_difference_as_percent_of_the_mean_size": 14.9, "mean_absolute_difference_in_changes_between_members_as_percent_of_their_mean_size": 30.0}}}]}